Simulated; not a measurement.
{"formula": "Ba2YCu3O6", "space_group": "P4/mmm", "property": "Raman spectrum", "method": {"name": "harmonic modes at Γ, from force constants by displacements in r²SCAN", "program": "The DFT code, with our own scripts for the modes and their symmetries", "known_error": "In our tests on 11 magnets with a gap, ten of them with a U, half of 62 measured Raman lines were met within 1.2%, and nine in ten within 3.8%."}, "notes": ["Only a few kinds of bond are examined in naming a mode's motion, so it may also stretch others.", "Scattering by magnons is left out.", "The remaining notes are on the crystal's structure and ground state.", "r²SCAN can choose the wrong magnetic order, or give one to a crystal that really has none."], "caution": "Some of these results are doubtful; see the notes after them.", "values": {"lines_allowed_by_symmetry": 10, "strongest_line_cm-1": null, "strongest_line_percent_of_area": null, "strongest_line_efficiency_1e-9_per_cm_per_sr": null, "total_efficiency_1e-9_per_cm_per_sr": null, "lines": [{"frequency_cm-1": 52, "symmetry": "Eg", "kinetic_energy_and_motion": "Ba 84%"}, {"frequency_cm-1": 124, "symmetry": "A1g", "kinetic_energy_and_motion": "Ba 65%, Cu 32%"}, {"frequency_cm-1": 131, "symmetry": "A1g", "kinetic_energy_and_motion": "Cu 66%, Ba 34%"}, {"frequency_cm-1": 136, "symmetry": "Eg", "kinetic_energy_and_motion": "Cu 67%, O 23%"}, {"frequency_cm-1": 179, "symmetry": "Eg", "kinetic_energy_and_motion": "O 92%"}, {"frequency_cm-1": 335, "symmetry": "B1g", "kinetic_energy_and_motion": "O 100%"}, {"frequency_cm-1": 369, "symmetry": "Eg", "kinetic_energy_and_motion": "O 87%"}, {"frequency_cm-1": 436, "symmetry": "A1g", "kinetic_energy_and_motion": "O 97%"}, {"frequency_cm-1": 586, "symmetry": "Eg", "kinetic_energy_and_motion": "O 87%; stretches Cu–O"}, {"frequency_cm-1": 597, "symmetry": "A1g", "kinetic_energy_and_motion": "O 100%; stretches Cu–O"}], "optical_modes_by_where_symmetry_allows_them": {"Raman": "4A1g + B1g + 5Eg", "infrared": "5A2u + 6Eu", "neither Raman nor infrared": "B2u"}}, "structure": {"cell": {"a": 3.846, "c": 11.898}, "sites": [["Ba", "2g", 0, 0, 0.3061], ["Y", "1a", 0, 0, 0], ["Cu", "1d", 0.5, 0.5, 0.5], ["Cu", "2h", 0.5, 0.5, 0.1352], ["O", "2h", 0.5, 0.5, 0.3489], ["O", "4i", 0, 0.5, 0.1205]], "relaxed_in": "r²SCAN", "starting_structure": "a calculated one from the Materials Project"}, "ground_state": {"method": "r²SCAN", "program": "dft", "energy_above_hull_meV_per_atom": 0, "magnetic_order": "antiferromagnetic"}, "notes_on_the_results": {"notes": ["Those differ slightly, which adds to the error of any difference between the runs, and can by itself fail a check.", "The lines' areas aren't calculated. The DFT code gives a magnet's only in a GGA, and in PBEsol without a U this one has no gap, or almost none.", "A separate calculation of its harmonic spectrum, by frozen waves, found no imaginary mode at its own wavevectors.", "The remaining notes are on the crystal's structure and ground state.", "Without a U, the gap in r²SCAN of a compound with moments on an open d shell can be several times too narrow."]}, "run_times": {"this_property": ["r²SCAN finite-difference Γ-point phonons with their ground state (24 atoms, 100 k-points, spin-polarised): 8.8 min on 16 vCPUs (AMD EPYC).", "r²SCAN finite-difference Γ-point phonons with their ground state (24 atoms, 432 k-points, spin-polarised): 82 min on 16 vCPUs (AMD EPYC).", "PBEsol single point (24 atoms, 32 k-points, spin-polarised): 25 s on 4 vCPUs (AMD EPYC).", "Together these used 24 vCPU-hours."]}}